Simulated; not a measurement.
{"compound": "Ti(C6H6NO)2(NMe2)2", "formula": "C16H24N4O2Ti", "g_per_mol": 352.3, "ligands_with_charges_guessed_from_their_bond_lengths": {"C6H6NO": "Cc1cccc([O-])n1, bound by 1 N and 1 O", "NMe2": "C[N-]C, bound by 1 N"}, "crystal": "The start is a measured structure (at 100 K, Gilmour et al., 2015, doi:10.1039/c5dt01162k; COD 7035135). As it's used here, it's in P-1 and is made of molecules, with 2 C16H24N4O2Ti in a primitive cell.", "method": "Plane-wave PAW DFT in VASP 6.6.1, at 520 eV, without spin–orbit coupling. rev-vdW-DF2 relaxed the crystal, with its cell and in its starting symmetry unless a mode at Γ proved clearly unstable, and the free molecule. r²SCAN-D4, r²SCAN+rVV10 and, in all but the dearest crystals, PBE0-D4 are single points on those structures. The compound is taken to stay this crystal and to evaporate whole: melting, other crystal forms, the loss of a ligand and decomposition weren't calculated, so a value doesn't show that it can be sublimed. Each molecule is in a cube that keeps it over 9 Å from its images, with a dipole correction. The crystal's k-mesh is 2×2×2 for its energies, in a primitive cell of 9.0×9.2×12.3 Å. PBE0's exact exchange is cut off at 7 Å in both phases. No larger or smaller molecule was tried in the vapour. Its vibrations weren't calculated, so it has no vapour pressure, and the crystal's stability is untested.", "known_errors": ["In a check against measurements, rev-vdW-DF2 met our marks for enthalpies and temperatures, but missed our mark for changes between like compounds. They're mostly halides, carbonyls, cyclopentadienyls and β-diketonates, with no amide or alkoxide. Some vibrations, single points and gases' shapes were redone after its first scores.", "On 69 measured crystals the enthalpy's mean error was 13% in rev-vdW-DF2, 13% in r²SCAN-D4, 19% in r²SCAN+rVV10 and 11% in PBE0-D4, with biases of +8%, +3%, +17% and +3%. Part of that is the measurements', as two of one compound differ by 13% on average, in the 39 that have several. In rev-vdW-DF2 the change between 92 like pairs was off by 14 kJ/mol (81% of its mean size), with the right sign in 40 of the 53 changes of 10 kJ/mol or more.", "On 29, the kelvins at which a measured pressure is reached were off by 8%, 12%, 8% and 12%, in that order of methods, and the pressures by a mean 1.0, 1.6, 1.0 and 1.7 powers of ten. For the 16 metal-organics, hypothetical packings included, log10 of the calculated pressure over the measured one averaged +1.2, +1.9, +0.1 and +2.4, and 9 M(acac)3's entropies of sublimation were 12 to 20% too high, which r²SCAN+rVV10's high enthalpies offset.", "Hypothetical packings were off by 24% in 25 enthalpies and 15% in 6 temperatures, in rev-vdW-DF2. The worst temperature, ZrBr4's, was off by -44%.", "A second DFT program, our DFT code, repeated 44 early crystals' static energies on the same structures. It differed by a mean 1.5% in r²SCAN+rVV10, but was always lower in rev-vdW-DF2: by 4 to 7% for compounds with carbon, and by up to 18% for halides.", "In small crystals, 680 eV (six tested) or finer grids (five) moved the static energies by 0.6% at most. Another 3 Å on the least vacuum and the mesh's least repeat (eleven) moved them by up to 0.3%, or 2% in SbI3. A larger cell for the vibrations moved six crystals' entropies by up to 1.6%, and their lowest optical modes by up to 7%, but in 39 whose first cell had forces of over 0.04 eV/Å it moved the entropy by up to 6%, and in 17 of those a low mode by 10 to 58%. ", "For a random 30 early molecules of over 35 atoms, a longer search of the gas's shapes, from another seed, gained at most 0.6 kJ/mol (0.3% of the static energy). "], "spin": {"net_unpaired_electrons": "0", "about": "No other spin of the crystal's own molecule was calculated."}, "sublimation": [{"change": "Ti(C6H6NO)2(NMe2)2, crystal → Ti(C6H6NO)2(NMe2)2, gas", "static_energy_kJ_per_mol": {"rev-vdW-DF2": 127.7, "r²SCAN-D4": 119.1, "r²SCAN+rVV10": 135.4, "PBE0-D4": 112.4, "range": "23.0 kJ/mol, 19% of their mean size"}, "enthalpy_at_298_K_kJ_per_mol_guessed_as_2RT_less": {"rev-vdW-DF2": 122.7, "r²SCAN-D4": 114.1, "r²SCAN+rVV10": 130.4, "PBE0-D4": 107.5, "range": "22.9 kJ/mol, 19% of their mean size"}}], "parts_of_the_first_static_energy_kJ_per_mol": {"parting_the_rigid_molecules_in_rev-vdW-DF2": 135.2, "their_relaxing_in_the_gas_in_rev-vdW-DF2": -7.5, "the_D4_term_of_r²SCAN-D4": 79.3, "the_D4_term_of_PBE0-D4": 128.8}, "in_rev-vdW-DF2": {"mean_bonds_Å": {"measured": {"Ti–O": 2.025, "Ti–N": 2.086}, "relaxed_crystal": {"Ti–O": 2.031, "Ti–N": 2.095}, "gas": {"Ti–O": 2.023, "Ti–N": 2.089}}, "crystal": {"density_g_per_cm3": 1.348, "short_contacts_between_molecules_Å": {"C···H": 2.54, "O···H": 2.46, "H···H": 2.26}, "space_group": "P-1", "hall_symbol": "-P 1", "cell_Å_and_degrees": [8.97, 9.211, 12.315, 82.179, 74.424, 62.342], "fractional_sites": "Ti 0.2292 0.3777 0.7300; O 0.9785 0.4560 0.8131; O 0.4649 0.1914 0.6638; N 0.2183 0.4902 0.5887; N 0.2793 0.5100 0.8092; N 0.0872 0.2419 0.7016; N 0.3314 0.1434 0.8353; C 0.9275 0.1093 0.6754; C 0.4376 0.8856 0.9306; C 0.7796 0.2217 0.7476; C 0.5855 0.8245 0.8418; C 0.0820 0.1224 0.6534; C 0.3104 0.0464 0.9247; C 0.7870 0.3429 0.7989; C 0.6030 0.9221 0.7476; C 0.2475 0.0095 0.5773; C 0.1455 0.1165 0.0141; C 0.3257 0.4362 0.4770; C 0.0731 0.6517 0.5879; C 0.2701 0.4905 0.9295; C 0.3166 0.6466 0.7633; C 0.9464 0.3490 0.7734; C 0.4706 0.0834 0.7467; H 0.9224 0.0133 0.6356; H 0.4208 0.8098 0.0046; H 0.6569 0.2159 0.7623; H 0.6884 0.6997 0.8460; H 0.6744 0.4320 0.8557; H 0.7140 0.8778 0.6757; H 0.2280 0.9326 0.5270; H 0.3413 0.9280 0.6274; H 0.3086 0.0798 0.5201; H 0.1194 0.2355 0.0438; H 0.1489 0.0323 0.0868; H 0.0353 0.1382 0.9792; H 0.2499 0.4326 0.4202; H 0.4324 0.3133 0.4819; H 0.3807 0.5219 0.4375; H 0.1187 0.7426 0.5448; H 0.0006 0.6931 0.6745; H 0.9829 0.6511 0.5415; H 0.3984 0.4539 0.9471; H 0.2276 0.3968 0.9666; H 0.1787 0.6064 0.9744; H 0.2176 0.7627 0.8067; H 0.3208 0.6622 0.6728; H 0.4432 0.6271 0.7748"}, "gas": {"Ti(C6H6NO)2(NMe2)2": {"search": "The learned potential OrbMol-v2 relaxed 24 shaken starts, with any groups turned, and no other isomer tried. DFT relaxed the shape that it has in the crystal's start, and the potential's lowest. They ended within 0.3 kJ/mol.", "ligand_atoms_at_bonding_distance": "Ti has 4 N and 2 O", "dipole_D": 2.47, "structure_Å": "Ti -0.901 0.507 -0.207; O 0.521 1.940 -0.341; O -1.469 -1.406 0.123; N -2.198 1.205 1.017; N -1.660 0.966 -1.904; N 0.781 0.467 1.307; N 0.415 -1.140 -1.032; C 2.659 0.427 2.760; C 1.801 -2.936 -1.734; C 3.177 1.559 2.116; C 0.892 -3.849 -1.180; C 1.445 -0.109 2.326; C 1.537 -1.569 -1.640; C 2.501 2.139 1.051; C -0.253 -3.404 -0.534; C 0.831 -1.332 2.940; C 2.465 -0.522 -2.182; C -2.646 0.565 2.236; C -2.737 2.543 0.852; C -0.931 1.448 -3.059; C -3.063 0.720 -2.186; C 1.284 1.549 0.662; C -0.460 -2.013 -0.473; H 3.191 -0.037 3.591; H 2.706 -3.281 -2.234; H 4.125 1.985 2.452; H 1.092 -4.921 -1.252; H 2.877 3.012 0.518; H -0.977 -4.081 -0.081; H 1.443 -1.712 3.769; H 0.723 -2.128 2.186; H -0.180 -1.111 3.316; H 1.944 0.118 -2.910; H 3.337 -0.978 -2.669; H 2.816 0.137 -1.372; H -2.274 1.098 3.136; H -2.297 -0.476 2.271; H -3.754 0.558 2.295; H -3.846 2.531 0.867; H -2.403 2.980 -0.100; H -2.403 3.213 1.671; H -0.896 0.686 -3.866; H 0.097 1.714 -2.777; H -1.416 2.351 -3.484; H -3.559 1.636 -2.571; H -3.588 0.391 -1.278; H -3.185 -0.069 -2.956"}}}, "run_times": ["r²SCAN single point on a molecule, to choose its spin, in VASP (47 atoms): 82 s on 16 vCPUs (AMD EPYC).", "rev-vdW-DF2 relaxation of a crystal and its cell in VASP (94 atoms): 2,319 s on 16 vCPUs (AMD EPYC).", "single points on a crystal, up to r²SCAN+rVV10, in VASP (94 atoms): 530 s on 16 vCPUs (AMD EPYC).", "single points on a crystal, up to PBE0, in VASP (94 atoms): 4,291 s on 16 vCPUs (AMD EPYC).", "rev-vdW-DF2 single point on a molecule in its crystal's shape, in VASP (47 atoms): 209 s on 16 vCPUs (AMD EPYC).", "a search of a molecule's shapes, with the learned potential OrbMol-v2 (47 atoms): 178 s on 8 vCPUs (AMD EPYC).", "rev-vdW-DF2 relaxation of a molecule in VASP, 2 runs (47 atoms): 1,778 to 3,081 s each on 16 vCPUs (AMD EPYC).", "single points on a molecule, up to r²SCAN+rVV10, in VASP (47 atoms): 352 s on 16 vCPUs (AMD EPYC).", "single points on a molecule, up to PBE0, in VASP (47 atoms): 353 s on 16 vCPUs (AMD EPYC)."]}